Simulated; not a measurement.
{"formula": "ScCo2Ga", "space_group": "P4/mmm", "property": "orbital make-up of the electronic states", "method": {"name": "r²SCAN, with Löwdin's projections of the states", "program": "our DFT code", "known_error": "In our tests on 61 crystals, our DFT code and VASP agreed within 0.05 eV on a centre and 1 point on a share nine times in ten, but another choice of orbitals often changes a share by 10 to 60% of itself, and typically moves a centre by 0.1 eV, or by 0.3 for an early metal's d and 0.7 for a metal's p."}, "notes": ["Our DFT code projects the states on free atoms' orbitals, made orthogonal by Löwdin's method, and our own script averages over energy, so counts and shares are approximate.", "A shell's centre is the mean energy of the middle 80% of its filled states, over all its element's atoms, and its marks are the means around their 10% and 90% points. Its count includes its share of the bonds, so a formally empty shell has one too.", "Energies are from the Fermi level, and states are counted down to −12 eV, or −17 for Sc 3d, Ga 4s and Ga 4p. A shell may have gaps between its marks, so its centre is a mean and needn't be a level. Weight in a distant band can pull a mark far out, and the centre too.", "Densities of states are of both spins, and are converged to about 5%, except beside narrow peaks and in dips. Those at the Fermi level are averaged over about 0.1 eV, so beside a steep edge they take in its tail.", "The rest of the states lies in shells that aren't named, such as most elements' outer s, or in no orbital, as between the atoms. Most metals' empty p shells aren't projected on, so their neighbours' counts and shares take in part of that weight.", "The d shell of Sc is wide enough to take in part of the neighbours' states, so its weight in the filled states and at the Fermi level can be too high.", "The remaining notes are on the crystal's structure and ground state.", "r²SCAN puts the magnetic metals Cr, Fe and Co too low in energy beside many of their compounds, so one that has been made can seem unstable, most of all where that element is among its competing phases.", "r²SCAN can give a metal moments that are too large, or that the real one lacks, and can choose the wrong order."], "caution": "The crystal's structure or ground state is in some doubt; see the notes after the results.", "structure": {"cell": {"a": 4.129, "c": 3.155}, "sites": [["Sc", "1a", 0, 0, 0], ["Co", "2e", 0, 0.5, 0.5], ["Ga", "1c", 0.5, 0.5, 0]], "relaxed_in": "r²SCAN", "starting_structure": "a calculated one from the Open Quantum Materials Database"}, "values": {"filled_shells": {"Sc 3d": {"electrons_per_atom": 2.1, "centre_eV": -2.43, "lower_mark_eV": -5.1, "upper_mark_eV": -0.9}, "Co 3d": {"electrons_per_atom": 7.9, "centre_eV": -2.12, "lower_mark_eV": -3.6, "upper_mark_eV": -1.0}, "Ga 4s": {"electrons_per_atom": 1.2, "centre_eV": -7.3, "lower_mark_eV": -9.1, "upper_mark_eV": -3.6}, "Ga 4p": {"electrons_per_atom": 2.7, "centre_eV": -3.33, "lower_mark_eV": -6.2, "upper_mark_eV": -1.0}}, "states_at_the_fermi_level_per_eV_per_atom": 0.051, "mean_states_per_eV_per_atom_in_ranges_from_the_fermi_level": {"−1.5 to 0 eV": 1.02, "−0.3 to 0 eV": 0.084, "0 to 0.3 eV": 0.54, "0 to 1.5 eV": 0.59}, "shares_at_the_fermi_level_percent": {"Co 3d": 56, "Sc 3d": 24, "Ga 4p": 5, "Ga 4s": 1, "the rest": 13}, "states_at_the_fermi_level_per_eV_per_atom_of_its_element": {"Sc 3d": 0.05, "Co 3d": 0.057, "Ga 4s": 0.003, "Ga 4p": 0.011}}, "ground_state": {"method": "r²SCAN", "program": "our DFT code", "energy_above_hull_meV_per_atom": 104, "magnetic_order": "antiferromagnetic"}, "notes_on_the_results": {"notes": ["Within 1.5 eV of the Fermi level the density of states, per eV and atom and averaged over about 0.1 eV, is highest (2.09) at −1.30 eV. It stays above half of that from −2.58 to −0.88 eV, which reaches beyond those 1.5 eV. Within 1.5 eV of the Fermi level it is lowest (0.034) at −0.10 eV.", "The remaining notes are on the crystal's structure and ground state.", "Another structure of this formula, one from the Materials Project in space group Fm-3m, lies 54 meV per atom below the crystal."]}, "run_times": {"this_property": ["Our DFT code, r²SCAN single point with density of states (8 atoms, 486 k-points, 2,816-point k-mesh for the density of states, spin-polarised): 32 s on 16 vCPUs (Intel Xeon)."]}}